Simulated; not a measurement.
{"formula": "YCrMoO6", "space_group": "P-31c", "property": "magnetic ordering temperature, exchange couplings and magnons", "method": {"name": "r²SCAN+U (U = 1 eV on Cr and 2.7 eV on Mo) fit to collinear orders' energies, with a classical Monte Carlo", "program": "The DFT code and UppASD 6.0.2", "known_error": "On oxides and fluorides with a U it was mostly too low, and came within a quarter of the measured ordering temperature for 7 of 9 in our first test but only 1 of 11 in a second, where it gave 0.1 to 2 times the measured one, and it was far too high for a ferromagnetic iodide."}, "notes": ["These values belong to the calculated collinear order, which may well not be the real one, and another order would have others.", "The couplings are from the energies of collinear orders, with the relaxed crystal held. 10 runs were made, in cells of up to 36 atoms. The k-meshes have 24 to 48 points.", "The Curie–Weiss temperature is much rougher than an ordering temperature, and can have the wrong sign where couplings compete.", "A coupling's neighbours are the number of such pairs that an atom of its first site has, on average.", "With the same couplings, quantum spins S would have mean-field and Curie–Weiss temperatures (S + 1)/S times as large as these classical ones.", "With a U the couplings and magnons may still be too strong. Classical spins order too low, which can hide that in the temperature.", "The remaining notes are on the crystal's structure and ground state.", "In our tests on oxides, the gap in r²SCAN with a U missed measured ones by 0.5 eV on average, and was about as often too wide as too narrow.", "r²SCAN+U can choose the wrong magnetic order, or give one to a crystal that really has none."], "caution": "The crystal's structure or ground state is in some doubt; see the notes after the results.", "values": {"curie_temperature_K": 16, "mean_field_temperature_K": 24, "curie_weiss_temperature_K": 24, "model_keeps_the_order": true, "magnon_bandwidth_meV": 6.2, "spin_wave_stiffness_meV_Å2": 13, "exchange_stiffness_pJ_per_m": 0.14, "mean_spins_with_what_they_induce_μB": {"Cr": 3.0}, "chief_couplings": [{"pair": "Cr–Cr", "distance_Å": 5.09, "neighbours": 6, "J_meV": 0.98}, {"pair": "Cr–Cr", "distance_Å": 5.67, "neighbours": 6, "J_meV": 0.11}, {"pair": "Cr–Cr", "distance_Å": 7.62, "neighbours": 6, "J_meV": -0.03}]}, "structure": {"cell": {"a": 5.089, "c": 9.707}, "sites": [["Y", "2b", 0, 0, 0], ["Cr", "2c", "1/3", "2/3", 0.25], ["Mo", "2d", "2/3", "1/3", 0.25], ["O", "12i", 0.009, 0.366, 0.6404]], "relaxed_in": "r²SCAN+U (U = 1 eV on Cr and 2.7 eV on Mo)", "starting_structure": "a calculated one from the Open Quantum Materials Database"}, "ground_state": {"method": "r²SCAN+U", "program": "dft", "energy_above_hull_meV_per_atom": 47, "magnetic_order": "ferromagnetic", "kind_of_order_is_decided_in_this_method": false}, "notes_on_the_results": {"notes": ["They are fitted to E = −Σ J e·e over pairs of unit vectors, so a positive J favours parallel spins. There are 3 couplings, out to 7.6 Å, which take in those of longer bonds. The fit misses the energies by 0.00 meV per spin, where those energies span 4.3 meV per spin.", "All of one atom's couplings add up to: Cr +6.30 meV.", "In the model this order is stable against every small turn, so no spiral, canting or other order lies lower.", "The magnons are from linear spin-wave theory without anisotropy. Their stiffness is the geometric mean of three principal values that run from 3.5 to 25 meV Å².", "The remaining notes are on the crystal's structure and ground state.", "The magnetic order is undecided, since the lowest states are too close to rank with confidence.", "The gap depends on the order: in r²SCAN+U and on the same k-points, another state, with opposed spins and no net moment, has a gap that is 0.12 eV wider."]}, "run_times": {"this_property": ["r²SCAN+U single point, 2 runs (18 atoms, 48 k-points, spin-polarised): 17 to 22 s each on 4 vCPUs (Intel Xeon).", "r²SCAN+U single point, 8 runs (36 atoms, spin-polarised): from 9 s to 18 s (both of those: 24 k-points) on 16 vCPUs, summing to 1.7 min.", "UppASD, classical Heisenberg Monte Carlo temperature scan with the model's ground state and spin waves (2 spins and 18 couplings per cell, supercells of some thousands of spins): 26 s on 16 vCPUs (AMD EPYC).", "Together these used 36 vCPU-minutes."]}}